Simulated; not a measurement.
{"formula": "LiAg2PS4", "space_group": "I-42m", "property": "point defect", "of": {"defect": "Ni on Li's site"}, "method": {"name": "HSE06 supercell at one k-point, with the atoms held where r²SCAN left them after a search in PBEsol, and corrected for its size", "program": "VASP 6.6.1, with our DFT code for the band gap and the permittivities, and pydefect 0.10.1 for the correction", "known_error": "Twelve levels of V to Ni in five semiconductors, none an oxide or halide, lay 0.2 eV too near the valence band on average and up to 0.75."}, "notes": ["Charges from +3 to −3 were calculated, in a supercell of 48 atoms whose images lie 10.4 Å apart. There, at one mean-value k-point, away from Γ, VASP relaxed 37 defect structures with PBEsol, and then, with r²SCAN, the best at each charge that the defect held. A relaxation stops, often at its first step in the second functional, once it is predicted to gain under 4 meV more in the first or 8 meV in the second, and that gain is counted. One that runs out of steps may have up to 50 meV left. The size correction (after Kumagai and Oba) uses a static permittivity of 8.2 to 8.6 by axis.", "VASP then ran HSE06 on five of the defect's structures and on the perfect cell, with the atoms held. Those are the states that were stable in r²SCAN or might become so, with any other spin that lay lowest in PBEsol but that neither of the two could hold, and the hybrid hasn't tested any other charge. The valence-band top is the perfect cell's highest level, moved by r²SCAN's step from its k-point to the true top, and the gap of 2.8 eV is HSE06's by our DFT code.", "Only the nearest neighbours are listed, so longer bonds may be left out.", "The remaining notes are on the crystal's structure and ground state.", "r²SCAN puts Cu's and Ag's filled d levels too high, so such a compound's gap is typically 0.6 to 1.1 eV too narrow, and can close."], "caution": "Some of these results are doubtful; see the notes after them.", "values": {"host_band_gap_eV": 2.76, "stable_charges": null, "transition_levels": [{"charges": "+1/0", "above_valence_band_eV": 0.62, "below_conduction_band_eV": 2.15}, {"charges": "0/-2", "above_valence_band_eV": null, "below_conduction_band_eV": null}]}, "structure": {"cell": {"a": 5.605, "c": 10.832}, "sites": [["Li", "2a", 0, 0, 0], ["Ag", "4d", 0, 0.5, 0.25], ["P", "2b", 0, 0, 0.5], ["S", "8i", 0.2147, 0.2147, 0.393]], "relaxed_in": "r²SCAN", "starting_structure": "a calculated one from the Open Quantum Materials Database"}, "ground_state": {"method": "r²SCAN", "program": "our DFT code", "energy_above_hull_meV_per_atom": 22, "magnetic_order": "none"}, "notes_on_the_results": {"notes": ["At a charge of −1 it was run only without spin, between two states that have spin. So a lower state there may have been missed, and the level that skips it isn't settled.", "As the Fermi level rises through the gap, the defect's charge seems to go from +1 to 0, then −2. (+1/0) lies 0.62 eV above the valence-band top and 2.15 eV below the conduction-band bottom. (0/−2) isn't settled, and came out 2.63 eV above the valence-band top and 0.14 eV below the conduction-band bottom. It takes more than one electron at once (negative U), and there the charge −1 lies 0.60 eV higher.", "Counting from the valence-band top, the study from r²SCAN's energies, in the same gap, has (+1/0) at 0.71 eV; (0/−2) at 2.43 eV; (−2/−3) at 2.67 eV.", "At a charge of +1, with two unpaired electrons and 84% of the atoms' spin on one Ni, it has 4 S at 2.30 to 2.41 Å, where Li had 4 S at 2.54 Å. At a charge of 0, with one unpaired electron and 92% of the atoms' spin on one Ni, it has 4 S at 2.32 Å, where Li had 4 S at 2.54 Å. At a charge of −2, with one unpaired electron and 88% of the atoms' spin on one Ni, it has 3 S at 2.10 to 2.23 Å, where Li had 4 S at 2.54 Å (of which 1 S is now 3.57 Å away), and lies 0.9 Å off the site, and one S atom has moved 1.0 Å towards the defect's site.", "Where Ni has a partly filled d or f shell, its levels are less sure, since its structures and spins come from semilocal functionals, and a hybrid too can misplace such a shell. That near the conduction-band bottom, and at so high a charge, (0/−2) may not lie in the gap at all, given the error of the correction for the cell's size.", "HSE06 often makes so wide a gap too narrow, by a few tenths of an eV or, in the widest, by over 2 eV, so levels may lie further from one edge or both than is given, and one just inside the true gap may be missed."]}, "run_times": {"this_property": ["Our DFT code, r²SCAN single point (8 atoms, 75 k-points): 4 s on 4 vCPUs (AMD EPYC).", "Our DFT code, HSE06 single point with band energies (8 atoms, 75 k-points, bands at 3 k-points): 31 s on 16 vCPUs (AMD EPYC).", "Our DFT code, r²SCAN single point with band energies (8 atoms, 5×5×5 k-mesh, bands at 4 k-points): 5 s on 4 vCPUs (AMD EPYC).", "Our DFT code, r²SCAN DFPT Γ-point phonons, permittivity and Born charges with their ground state (8 atoms, 5×5×5 k-mesh, further k-points of its own for the field's response): 17 s on 16 vCPUs (AMD EPYC).", "pydefect, finite-size charge corrections, 49 runs: 1 to 3 s each on 4 vCPUs (AMD EPYC), summing to 93 s.", "Its runs, timed or not, include those on the perfect crystal, and the semilocal search for the defect's structures."]}}